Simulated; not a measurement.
{"formula": "Po", "space_group": "R-3m", "property": "optical response and colour of a metal", "method": {"name": "r²SCAN+rVV10", "program": "dft", "known_error": "In our tests on 21 metals, its reflectance near 633 nm missed the measured one by 4 percentage points in the median, but by 19 to 28 in copper, TiN and AuAl₂, and in an earlier test by 38 in VN."}, "notes": ["The spectrum is that of independent particles, without local fields or spin–orbit coupling. The free electrons' damping isn't calculated, but taken as 0.1 eV. The transitions between bands are smeared by 0.1 eV, and their lifetimes, which would smooth peaks and dips, are left out.", "A reflectance is a flat surface's at normal incidence, and the colour is that of its mirror reflection in daylight. They and ε are means over polarisations. The film is free-standing and has that mean ε, and the sunlight is AM1.5G. The sphere is far smaller than the wavelength, and a value for a range is a mean over photon energy.", "The lowest plasmon is taken as the first energy at which ε₁ rises through zero with an ε₂ under 2, or under 5 if that zero is sharp. The strongest peak of energy loss can lie far higher.", "The remaining notes are on the crystal's structure and ground state.", "A real form can lie above another if it is made at high pressure or temperature. DFT can also misrank two forms, as r²SCAN puts rutile above anatase, and hcp Co above bcc."], "caution": "The crystal's structure or ground state is in some doubt; see the notes after the results.", "structure": {"cell": {"a": 4.719, "c": 5.668}, "sites": [["Po", "3a", 0, 0, 0]], "relaxed_in": "r²SCAN+rVV10", "starting_structure": "a measured one from the Crystallography Open Database"}, "values": {"unscreened_plasma_energy_of_free_electrons_eV": 10.91, "least_unscreened_plasma_energy_over_polarisations_eV": 10.85, "lowest_plasmon_eV": 5.39, "interband_onset_eV": null, "reflectance_percent": {"450 nm": 98, "550 nm": 98, "633 nm": 98, "650 nm": 98}, "permittivity_at_633_nm": {"ε1": -30, "ε2": 1.7}, "interband_ε2": {"0.5 eV": 11, "0.75 eV": 2.8, "1 eV": 1.2, "1.25 eV": 0.59, "1.5 eV": 0.35, "2 eV": 0.15, "3 eV": 0.04, "5 eV": 0.04}, "plasmonic_quality_−ε1/ε2_at_633_nm": 17, "colour_CIELAB": {"L*": 99, "a*": 0, "b*": 0, "C*": 0}, "sunlight_absorbed_by_an_opaque_piece_percent": 2, "daylight_through_a_10_nm_film_percent": 33, "absorption_of_a_small_sphere_in_water_um2_per_um3": {"400 to 700 nm": 1.4, "700 to 1350 nm": 0.21}, "mean_interband_ε2_from_800_to_2500_nm": 2.2}, "ground_state": {"method": "r²SCAN+rVV10", "program": "dft", "energy_above_hull_meV_per_atom": 24, "magnetic_order": "none"}, "notes_on_the_results": {"notes": ["The free electrons' plasma energy is 10.91 eV (10.9 across c and 10.8 along c). With the transitions between bands, the lowest plasmon lies at 5.39 eV, where the mean ε₁ rises through zero and ε₂, with the free electrons' part, is 0.14. By axis, the lowest plasmons are: 5.43 eV across c and 5.30 eV along c.", "Up to 8 eV, the mean ε₂ of the transitions between bands has a local peak of 9.1 at 7.1 eV. It is already over 1 at 0.3 eV, the lowest energy that is looked at, so no onset is given. But it falls under 1 higher up. Counting only energies below 5 eV, it stays there longest from 1.05 eV, and that stretch ends at 6.42 eV. A clear window, in which it stays under 1 just above the plasmon, is looked for only where the plasmon lies under 5 eV.", "Between 0.5 and 5 eV, a small sphere of it in water absorbs with its most prominent peak at 4.26 eV, where its cross-section for each volume is 1850 μm² per μm³ and ε is −3.5 + 0.18i for the polarisation that absorbs most. The sphere's plasmon needs ε₁ near −3.5 and a small ε₂.", "From 7.17 eV to 7.39 eV, ε₁ is negative for one polarisation and positive for another, and that is the widest of several such stretches. But to count as hyperbolic it has to be larger in size than ε₂ in both, and no such range is 0.05 eV wide. Within that stretch it comes nearest at 7.27 eV, where ε is 0.66 + 7.8i across c and −0.64 + 8.2i along c.", "The remaining notes are on the crystal's structure and ground state.", "The crystal's relaxation moved far from the starting structure.", "Its cell's c ends 15% longer than in the measured structure from which it began, which is beyond the usual error.", "The crystal's structure is within 0.1 Å of space group Pm-3m.", "The crystal lies 24 meV per atom above another structure of this formula, one built by analogy with a form of Te, in space group P3_221."]}, "run_times": {"this_property": ["r²SCAN+rVV10 single point with independent-particle optics (1 atom, 2,048 k-points, 11 empty bands, k·p interpolation between the k-points): 7.5 min on 4 vCPUs (Intel Xeon Platinum 8375C)."]}}